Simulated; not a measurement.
{"material": "amorphous Zn₄₉Si₃₀In₂₁ oxide", "nominal_atomic_percent": {"In": 8.73, "O": 58.42, "Si": 12.47, "Zn": 20.37}, "how_its_cells_were_made": "The learned potential PET-MAD-S 1.6 cooled 6 melts of about 98 atoms (starting temperature 3400 to 4000 K) at 75 to 88 K/ps, with its pressure corrected to DFT's, to 45% of their starting temperature, and then to 300 K in a few ps. VASP, in r²SCAN+rVV10 without spin, then relaxed each glass's atoms and volume at 0 K. Springs kept the hot anions from pairing. So fast a quench leaves more disorder than a real glass has, and the composition may really crystallise or unmix.", "cell": "Number 3 of 6. One cell's values scatter about the glass's.", "atoms_in_the_cell": {"In": 8, "O": 58, "Si": 13, "Zn": 20}, "structure": {"method": "A learned potential's quench, last relaxed in r²SCAN+rVV10 by our DFT code.", "cubic_cell_side_angstrom": 10.625, "positions_angstrom": {"In": [[6.83, 6.81, 0.35], [2.94, 7.24, 6.73], [9.02, 9.62, 0.31], [1.18, 1.68, 6.11], [0.94, 2.52, 0.93], [9.28, 8.05, 5.91], [7.14, 10.38, 5.18], [10.13, 0.74, 3.39]], "O": [[6.93, 2.88, 2.11], [8.56, 4.11, 5.92], [6.38, 4.83, 4.55], [1.47, 1.05, 2.2], [3.25, 9.36, 0.28], [3.73, 3.83, 8.73], [7.68, 10.6, 9.62], [1.93, 1.46, 9.76], [0.78, 4.33, 10.62], [0.35, 9.77, 10.46], [5.19, 8.28, 6.97], [8.2, 1.9, 7.25], [2.06, 3.55, 5.83], [7.59, 9.48, 7.09], [0.5, 6.17, 1.94], [1.21, 0.14, 4.72], [3.52, 5.52, 5.61], [0.08, 0.34, 7.92], [1.3, 6.03, 7.64], [8.82, 10.42, 2.17], [7.47, 1.82, 4.75], [4.0, 6.42, 8.55], [3.16, 1.22, 6.81], [8.6, 6.77, 4.17], [2.66, 6.17, 0.46], [8.64, 4.52, 3.17], [6.8, 7.75, 9.11], [9.98, 1.97, 5.14], [8.38, 7.88, 1.15], [0.38, 6.84, 10.0], [6.33, 8.84, 3.91], [2.49, 3.91, 3.28], [5.59, 0.19, 0.61], [5.16, 0.14, 5.76], [6.07, 4.81, 7.89], [1.37, 8.82, 3.03], [3.76, 6.35, 3.0], [10.04, 7.94, 7.94], [3.05, 8.78, 5.15], [5.06, 0.51, 8.7], [10.01, 2.01, 9.99], [6.45, 2.3, 9.81], [1.19, 5.82, 4.55], [5.48, 5.18, 10.44], [5.37, 8.25, 1.21], [9.73, 2.54, 2.08], [8.36, 4.37, 0.52], [6.68, 6.13, 2.39], [0.71, 2.8, 7.87], [5.32, 2.77, 6.51], [7.54, 7.02, 6.63], [0.68, 8.25, 5.62], [2.63, 8.76, 8.17], [9.0, 9.69, 4.65], [9.45, 5.35, 8.48], [4.34, 2.1, 4.28], [3.87, 3.02, 1.19], [4.04, 10.34, 2.55]], "Si": [[4.58, 9.66, 1.17], [0.53, 1.59, 8.93], [7.51, 5.62, 3.68], [1.53, 9.17, 4.62], [10.59, 6.51, 8.46], [6.23, 0.68, 9.84], [4.79, 5.08, 8.96], [4.43, 1.61, 5.83], [8.43, 3.49, 1.87], [8.57, 2.53, 5.77], [2.34, 4.68, 4.7], [6.69, 8.1, 7.56], [1.07, 5.86, 0.48]], "Zn": [[5.29, 7.38, 3.01], [4.17, 9.85, 7.53], [6.11, 2.92, 3.86], [8.71, 0.19, 7.99], [8.14, 8.67, 2.94], [3.56, 4.84, 1.82], [5.2, 4.73, 6.06], [2.04, 4.25, 7.72], [0.85, 9.23, 8.68], [5.7, 3.34, 0.67], [2.01, 6.99, 2.94], [7.95, 5.28, 7.25], [6.58, 2.79, 7.96], [9.55, 3.91, 9.74], [3.61, 1.89, 8.91], [3.31, 1.82, 2.65], [3.26, 7.68, 9.89], [10.23, 5.63, 3.56], [4.51, 9.58, 4.24], [1.63, 9.88, 1.3]]}}, "density": {"method": "The volume that VASP's r²SCAN+rVV10 gave after the learned potential's quench.", "known_error": "It was 4% from the measured density (root mean square) in 45 oxide glasses and dense films.", "g_per_cm3": 4.87}, "thermal_conductivity": {"method": "Calculated by the harmonic theory of Allen and Feldman, in r²SCAN+rVV10 without spin, by our plane-wave PAW DFT code. That relaxed the cell's atoms again at its volume, to 0.003 eV/Å, and found its force constants by perturbation theory, at 500 eV and Γ. They were interpolated to 4×4×4 wavevectors, with the long-ranged forces of the Born charges. A mode's diffusivity sums its couplings to the others by the heat flux, and we gave that sum's delta function a Gaussian's standard deviation of 1.1 meV, which is four spacings of the lower half of the modes. The modes have Bose–Einstein statistics, and the structure is frozen at every temperature. Anharmonicity, the long free paths of sound waves, any electrons' heat and a film's interfaces are left out.", "known_error": "It usually reads low, and it failed its check on films. For about 55 bulk oxide glasses at room temperature, it gave a median 0.8 of the measured value, and 0.65 to 1.1 for eight in ten. About a quarter of those were measured as diffusivities, which we multiplied by our own heat capacities. For 19 oxide and nitride films the median was 0.8 too, but that range was 0.5 to 1.6, and it predicted the changes between one laboratory's films no better than assuming none. In–Zn and In–Ga–Zn oxides read 0.45 to 0.75, and no oxide of Hf or Zr could be checked. Other temperatures are nearly unchecked, and the cold values can be much lower still, as Si₃N₄'s was at 100 K.", "at_300_k_w_per_m_k": 0.651, "along_x_y_and_z_at_300_k_w_per_m_k": [0.616, 0.664, 0.673], "by_temperature_w_per_m_k": {"100 K": 0.401, "150 K": 0.506, "200 K": 0.572, "250 K": 0.618, "300 K": 0.651, "400 K": 0.694, "500 K": 0.72, "600 K": 0.736}}, "dielectric_response": {"method": "Perturbation theory in r²SCAN+rVV10 by our DFT code, on a shifted 2×2×2 mesh, with the ions' part from the harmonic modes at Γ. One soft mode can dominate that part in a cell.", "known_error": "These weren't themselves checked against measurements. In 356 oxide cells both constants were a median 2% above those of a method in VASP, whose static constant erred by about 25% against measured oxides. That one was 1.6 to 1.8 times too high for five of nine films with much La or Zr, and only 0.4 to 0.6 of the four highest measured constants, those of Nb₂O₅, SrTa₂O₆, LaLuO₃ and a bismuth borate.", "electronic_dielectric_constant": 3.42, "static_dielectric_constant": 11.4, "mean_born_charges_e": {"In": 3.25, "O": -1.89, "Si": 3.18, "Zn": 2.13}}, "run_times": ["r²SCAN+rVV10 relaxation, perturbation theory with a field and Allen–Feldman sums in our DFT code (99 atoms): 509 s on 16 vCPUs (AMD EPYC)."]}